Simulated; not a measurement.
{"formula": "Pb3ZrTi2O9", "space_group": "Pmm2", "property": "point defect", "of": {"defect": "Nb on Ti's site"}, "method": {"name": "r²SCAN supercell at one k-point, searched from several starting structures in PBEsol, relaxed in VASP, given its energies by single points in our DFT code, corrected for its size, and set against HSE06's band edges", "program": "VASP 6.6.1 for the supercells' structures, with our DFT code for their energies, our DFT code for the band edges and the permittivity, and pydefect 0.10.1 for the correction", "known_error": "Twenty donors' levels were 0.15 eV from measured ones on average, but the seven deeper than 0.1 eV were 0.4 off and the worst 1.4; formation energies were 0.5 eV off for Schottky and Frenkel pairs, nearly all in halides, and a like calculation of neutral oxygen vacancies was 0.8 eV off. All those tests but the oxygen vacancies' had VASP's energies for the supercells, and not our DFT code's. The cells weren't relaxed again in our DFT code, which would usually change the energies only slightly."}, "notes": ["Charges from +1 to −1 were calculated, in a supercell of 90 atoms whose images lie 9.6 Å apart. There, at one mean-value k-point, away from Γ, VASP relaxed ten defect structures with PBEsol, and then, with r²SCAN, the best at each charge that the defect held. A relaxation stops, often at its first step in the second functional, once it is predicted to gain under 4 meV more in the first or 8 meV in the second, and that gain is counted. One that runs out of steps may have up to 50 meV left. The size correction (after Kumagai and Oba) uses a static permittivity of 18 to 131 by axis.", "Only the nearest neighbours are listed, so longer bonds may be left out. In such a compound of Pb and Ti, HSE06's gap may be too wide as well as too narrow, and the levels' depths err with it. The edges' error also passes into the formation energies of charged states, and of those with a shallow or localised carrier.", "The remaining notes are on the crystal's structure and ground state.", "The gap in r²SCAN is typically 20 to 30% too narrow, by our tests."], "caution": "Some of these results are doubtful; see the notes after them.", "structure": {"cell": {"a": 3.965, "b": 11.792, "c": 4.367}, "sites": [["Pb", "1a", 0, 0, 0], ["Pb", "2g", 0, 0.3251, 0.0011], ["Zr", "1d", 0.5, 0.5, 0.5586], ["Ti", "2h", 0.5, 0.1622, 0.5511], ["O", "1b", 0, 0.5, 0.6613], ["O", "1c", 0.5, 0, 0.6529], ["O", "1d", 0.5, 0.5, 0.1114], ["O", "2g", 0, 0.1625, 0.6438], ["O", "2h", 0.5, 0.163, 0.1517], ["O", "2h", 0.5, 0.3231, 0.6486]], "relaxed_in": "r²SCAN", "starting_structure": "a calculated one from the Materials Project"}, "values": {"host_band_gap_eV": 3.39, "stable_charges": [1], "further_charges_may_be_stable": true, "transition_levels": [], "formation_energy_with_fermi_level_at_valence_band_top_eV": {"+1": -1.89}, "formation_energy_with_fermi_level_in_mid_gap_eV": -0.2, "growth_for_these_energies": {"favours_the_defect": "most", "chemical_potentials_from_elements_at_0_K_eV": {"Nb": -4.46, "Ti": -5.23}, "in_equilibrium_with": ["the phases into which the crystal would decompose, in its place", "elemental Pb", "solid PbO from the Materials Project", "solid PbTiO₃ from the Materials Project", "solid Pb₁₄Nb₁₀O₃₉ from the Materials Project"]}}, "ground_state": {"method": "r²SCAN", "program": "our DFT code", "energy_above_hull_meV_per_atom": 23, "magnetic_order": "none"}, "notes_on_the_results": {"notes": ["Aligned by the mean electrostatic potential, HSE06's valence-band top lies 0.39 eV below r²SCAN's, and its conduction-band bottom 0.54 eV above r²SCAN's, whose gap is 2.46 eV with the supercell's settings. These values leave out spin–orbit coupling, which narrows the ground state's gap by 0.02 eV. Unless it is said below, a deep level stays put while those edges move, so its depth changes by that edge's shift.", "The formation energies and levels are from single points in our DFT code with r²SCAN, at the same k-point, on the structures that VASP relaxed: the perfect cell's and the defect's at charges of +1 and 0, and also as the trapped electron distorts it. The elements' energies are our DFT code's too, as the chemical potentials are. The structures, the spins, the orbitals that decide which states count and the relaxation that follows a capture are VASP's. So are r²SCAN's own gap and band edges above, and the energy by which the perfect crystal traps a carrier, which therefore compares only roughly with the energies here.", "It isn't known whether the defect can turn negative.", "At a charge of +1, it has 5 O at 1.84 to 2.03 Å, where Ti had 5 O at 1.74 to 2.02 Å. At a charge of 0 the defect has the localised electron. 57% of its orbital is on one Nb, with 13% on one Ti nearby. The Nb's 6 bonds to O, of 1.84 to 2.45 Å, lengthen by between 0.00 and 0.07 Å.", "These energies put the crystal 23 meV per atom above its competing phases of other formulas, which is within the functional's error, so it is taken as level with them, which narrows the chemical potentials' range or fixes them.", "The following capture's numbers are only for information, and aren't settled, since the energy of one of its two charges isn't. At a charge of 0 the defect can capture a hole from the valence-band top, which frees 3.18 eV. The atoms then move, by 1.7 amu^½ Å in mass-weighted distance, and give 0.60 eV to phonons, so the emission peaks at 2.58 eV. Of that relaxation, 0.28 eV is the correction for the cell's size, mostly for the ions' polarisation beyond it. The motion and its forces are only those within the cell. By the forces that set off that motion, the phonons' mean energy is 80 meV, and so the Huang–Rhys factor is 7.5. That makes the band 0.51 eV wide at half its height in the cold, and 0.54 eV at 300 K. The two states' parabolas cross 2.8 eV up, which is the classical barrier to capture without light. Any error in HSE06's gap passes into these energies.", "Where Nb has a partly filled d or f shell, its levels are less sure, since r²SCAN misplaces such a shell. At a charge of −1 the extra electrons spread widely from each of the search's usual starting structures that settled in PBEsol, whose conduction band lies too low. So four distorted starting structures were relaxed again at a k-point where that band lies 0.12 eV higher. None gave a settled structure with those electrons localised in the gap. A DX centre isn't ruled out.", "An electron traps itself beside it by 0.32 eV, and in the perfect crystal by 0.26 eV, both by VASP, so the defect hardly binds it, and the energy and levels at a charge of 0 aren't counted.", "These numbers aren't settled, and are only for information. With the Fermi level at the valence-band top, the formation energy came out at 1.29 eV at a charge of 0. A localised carrier's energy is from an orbital of the distorted cell without it, and moves with its band edge from r²SCAN to HSE06. Counted from the valence-band top, the runs put the level (+1/0) at 3.18 eV.", "O₂ is taken as no richer than at 1000 K and 1 bar, and all else is at 0 K. With the Fermi level less than 1.89 eV above the valence-band top its energy is below zero, so it would form until it had pushed the Fermi level back.", "Another form of this crystal is 2 meV per atom lower, so this one may be unstable to a distortion that this supercell can't hold."]}, "run_times": {"this_property": ["Our DFT code, r²SCAN single point (15 atoms, 50 k-points): 11 s on 4 vCPUs (AMD EPYC).", "Our DFT code, HSE06 single point with band energies (15 atoms, 50 k-points, bands at 5 k-points): 1.9 min on 16 vCPUs (AMD EPYC).", "Our DFT code, r²SCAN single point with band energies (15 atoms, 96 k-points, bands at 4 k-points): 15 s on 4 vCPUs (AMD EPYC).", "Our DFT code, r²SCAN DFPT Γ-point phonons, permittivity and Born charges with their ground state (15 atoms, 72 k-points, further k-points of its own for the field's response): 53 s on 16 vCPUs (AMD EPYC).", "Our DFT code, r²SCAN DFPT Γ-point phonons with their ground state (15 atoms, 288 k-points): 2.2 min on 16 vCPUs (AMD EPYC).", "pydefect, finite-size charge corrections, 20 runs: 2 to 6 s each on 4 vCPUs (AMD EPYC), summing to 74 s.", "Our DFT code, r²SCAN single point, 4 runs (90 atoms, 1 k-point): from 28 s to 2.4 min (spin-polarised) on 4 vCPUs (Intel Xeon), summing to 5.2 min.", "Our DFT code, r²SCAN single point with band energies (15 atoms, 96 k-points, bands at 16 k-points): 1.8 min on 4 vCPUs (Intel Xeon).", "Its runs, timed or not, include those on the perfect crystal, and any on an element, but not those behind its hull of competing phases."]}}